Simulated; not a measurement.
{"formula": "Nb6Mo5Si", "space_group": "Immm", "property": "orbital make-up of the electronic states", "method": {"name": "r²SCAN, with Löwdin's projections of the states", "program": "our DFT code", "known_error": "In our tests on 61 crystals, our DFT code and VASP agreed within 0.05 eV on a centre and 1 point on a share nine times in ten, but another choice of orbitals often changes a share by 10 to 60% of itself, and typically moves a centre by 0.1 eV, or by 0.3 for an early metal's d and 0.7 for a metal's p."}, "notes": ["Our DFT code projects the states on free atoms' orbitals, made orthogonal by Löwdin's method, and our own script averages over energy, so counts and shares are approximate.", "A shell's centre is the mean energy of the middle 80% of its filled states, over all its element's atoms, and its marks are the means around their 10% and 90% points. Its count includes its share of the bonds, so a formally empty shell has one too.", "Energies are from the Fermi level, and states are counted down to −17 eV. A shell may have gaps between its marks, so its centre is a mean and needn't be a level. Weight in a distant band can pull a mark far out, and the centre too.", "Densities of states are of both spins, and are converged to about 5%, except beside narrow peaks and in dips. Those at the Fermi level are averaged over about 0.1 eV, so beside a steep edge they take in its tail.", "The rest of the states lies in shells that aren't named, such as most elements' outer s, or in no orbital, as between the atoms. Most metals' empty p shells aren't projected on, so their neighbours' counts and shares take in part of that weight."], "values": {"filled_shells": {"Nb 4d": {"electrons_per_atom": 4.2, "centre_eV": -2.32, "lower_mark_eV": -4.2, "upper_mark_eV": -0.7}, "Mo 4d": {"electrons_per_atom": 5.3, "centre_eV": -2.17, "lower_mark_eV": -3.9, "upper_mark_eV": -0.7}, "Si 3p": {"electrons_per_atom": 2.9, "centre_eV": -3.69, "lower_mark_eV": -5.1, "upper_mark_eV": -1.2}}, "states_at_the_fermi_level_per_eV_per_atom": 0.56, "mean_states_per_eV_per_atom_in_ranges_from_the_fermi_level": {"−1.5 to 0 eV": 0.99, "−0.3 to 0 eV": 0.6, "0 to 0.3 eV": 0.54, "0 to 1.5 eV": 0.58}, "shares_at_the_fermi_level_percent": {"Nb 4d": 41, "Mo 4d": 36, "Si 3p": 4, "the rest": 19}, "states_at_the_fermi_level_per_eV_per_atom_of_its_element": {"Nb 4d": 0.46, "Mo 4d": 0.48, "Si 3p": 0.24}}, "structure": {"cell": {"a": 4.527, "b": 6.446, "c": 13.6}, "sites": [["Nb", "4g", 0, 0.2435, 0], ["Nb", "8l", 0, 0.2517, 0.3324], ["Mo", "2b", 0, 0.5, 0.5], ["Mo", "4i", 0, 0, 0.1686], ["Mo", "4j", 0.5, 0, 0.34], ["Si", "2c", 0.5, 0.5, 0]], "relaxed_in": "r²SCAN", "starting_structure": "a calculated one from the Alexandria database"}, "ground_state": {"method": "r²SCAN", "program": "our DFT code", "energy_above_hull_meV_per_atom": 87, "magnetic_order": "none"}, "notes_on_the_results": {"notes": ["Within 1.5 eV of the Fermi level the density of states, per eV and atom and averaged over about 0.1 eV, is highest (1.37) at the lower end of that range. Within 1.5 eV of the Fermi level it is lowest (0.49) at +0.65 eV."]}, "run_times": {"this_property": ["Our DFT code, r²SCAN single point with density of states (12 atoms, 8×8×8 k-mesh, 15×15×15 k-mesh for the density of states): 50 s on 16 vCPUs (AMD EPYC)."]}}